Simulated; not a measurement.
{"formula": "PdAg12Au3", "space_group": "P4/mmm", "property": "orbital make-up of the electronic states", "method": {"name": "r²SCAN, with Löwdin's projections of the states", "program": "our DFT code", "known_error": "In our tests on 61 crystals, our DFT code and VASP agreed within 0.05 eV on a centre and 1 point on a share nine times in ten, but another choice of orbitals often changes a share by 10 to 60% of itself, and typically moves a centre by 0.1 eV, or by 0.3 for an early metal's d and 0.7 for a metal's p."}, "notes": ["Our DFT code projects the states on free atoms' orbitals, made orthogonal by Löwdin's method, and our own script averages over energy, so counts and shares are approximate.", "A shell's centre is the mean energy of the middle 80% of its filled states, over all its element's atoms, and its marks are the means around their 10% and 90% points. Its count includes its share of the bonds, so a formally empty shell has one too.", "Energies are from the Fermi level, and states are counted down to −12 eV. A shell may have gaps between its marks, so its centre is a mean and needn't be a level. Weight in a distant band can pull a mark far out, and the centre too.", "Densities of states are of both spins, and are converged to about 5%, except beside narrow peaks and in dips. Those at the Fermi level are averaged over about 0.1 eV, so beside a steep edge they take in its tail.", "These states are calculated without spin–orbit coupling, which would split Au 5d."], "caution": "Some of these results are doubtful; see the notes after them.", "structure": {"cell": {"a": 4.095, "c": 16.343}, "sites": [["Pd", "1a", 0, 0, 0], ["Ag", "1c", 0.5, 0.5, 0], ["Ag", "1d", 0.5, 0.5, 0.5], ["Ag", "2h", 0.5, 0.5, 0.2478], ["Ag", "4i", 0, 0.5, 0.1217], ["Ag", "4i", 0, 0.5, 0.3739], ["Au", "1b", 0, 0, 0.5], ["Au", "2g", 0, 0, 0.2476]], "relaxed_in": "r²SCAN", "starting_structure": "a calculated one from the Alexandria database"}, "values": {"filled_shells": {"Pd 4d": {"electrons_per_atom": 9.6, "centre_eV": -2.21, "lower_mark_eV": -4.7, "upper_mark_eV": -1.4}, "Ag 4d": {"electrons_per_atom": 9.9, "centre_eV": -4.68, "lower_mark_eV": -6.1, "upper_mark_eV": -3.1}, "Au 5d": {"electrons_per_atom": 9.8, "centre_eV": -4.35, "lower_mark_eV": -6.2, "upper_mark_eV": -2.9}}, "states_at_the_fermi_level_per_eV_per_atom": 0.25, "mean_states_per_eV_per_atom_in_ranges_from_the_fermi_level": {"−1.5 to 0 eV": 0.26, "−0.3 to 0 eV": 0.21, "0 to 0.3 eV": 0.25, "0 to 1.5 eV": 0.25}, "shares_at_the_fermi_level_percent": {"Ag 4d": 12, "Pd 4d": 5, "Au 5d": 4, "the rest": 79}, "states_at_the_fermi_level_per_eV_per_atom_of_its_element": {"Pd 4d": 0.2, "Ag 4d": 0.039, "Au 5d": 0.056}}, "ground_state": {"method": "r²SCAN", "program": "our DFT code", "energy_above_hull_meV_per_atom": 2, "magnetic_order": "none"}, "notes_on_the_results": {"notes": ["Within 1.5 eV of the Fermi level the density of states, per eV and atom and averaged over about 0.1 eV, is highest (0.61) at the lower end of that range. Within 1.5 eV of the Fermi level it is lowest (0.21) at −0.20 eV.", "The rest of the states lies in shells that aren't named, such as most elements' outer s, or in no orbital, as between the atoms. At the Fermi level it is so large that the named shells are a poor description. Most metals' empty p shells aren't projected on, so their neighbours' counts and shares take in part of that weight."]}, "run_times": {"this_property": ["Our DFT code, r²SCAN single point with density of states (16 atoms, 243 k-points, 1,024-point k-mesh for the density of states): 24 s on 16 vCPUs (AMD EPYC)."]}}